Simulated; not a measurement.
{"formula": "CuGaTe2", "space_group": "I-42d", "property": "point defect", "of": {"defect": "Cu vacancy"}, "method": {"name": "r²SCAN+rVV10 supercell at one k-point, searched from several starting structures in PBEsol, corrected for its size, and set against HSE06's band edges", "program": "VASP 6.6.1, with our DFT code for the band edges and the permittivity, and pydefect 0.10.1 for the correction", "known_error": "This sort of defect wasn't checked systematically, but donors' levels deeper than 0.1 eV were 0.4 eV from measured ones on average, and anion vacancies' 0.6 eV; formation energies were 0.5 eV off for Schottky and Frenkel pairs, nearly all in halides, and a like calculation of neutral oxygen vacancies was 0.8 eV off."}, "notes": ["Charges from +1 to −1 were calculated, in a supercell of 48 atoms whose images lie 11.2 Å apart. There, at one mean-value k-point, away from Γ, VASP relaxed six defect structures with PBEsol, and then, with r²SCAN+rVV10, the best at each charge that the defect held. A relaxation stops, often at its first step in the second functional, once it is predicted to gain under 4 meV more in the first or 8 meV in the second, and that gain is counted. One that runs out of steps may have up to 50 meV left. The size correction (after Kumagai and Oba) uses a static permittivity of 13.0 to 13.7 by axis.", "The remaining notes are on the crystal's structure and ground state.", "r²SCAN+rVV10 puts Cu's and Ag's filled d levels too high, so such a compound's gap is typically 0.6 to 1.1 eV too narrow, and can close.", "With spin–orbit coupling a gap in r²SCAN+rVV10 is usually too narrow, so it needn't be nearer the real one than the gap without."], "caution": "The crystal's structure or ground state is in some doubt; see the notes after the results.", "structure": {"cell": {"a": 5.998, "c": 11.964}, "sites": [["Cu", "4a", 0, 0, 0], ["Ga", "4b", 0, 0, 0.5], ["Te", "8d", 0.2383, 0.25, 0.125]], "relaxed_in": "r²SCAN+rVV10", "starting_structure": "a calculated one from the Materials Project"}, "values": {"host_band_gap_eV": 1.39, "stable_charges": [0, -1], "transition_levels": [{"charges": "0/-1", "above_valence_band_eV": 0.03, "below_conduction_band_eV": 1.37, "kind": "shallow acceptor"}], "formation_energy_with_fermi_level_at_valence_band_top_eV": {"0": 0.29, "-1": 0.32}, "formation_energy_with_fermi_level_in_mid_gap_eV": -0.38, "growth_for_these_energies": {"favours_the_defect": "most", "chemical_potentials_from_elements_at_0_K_eV": {"Cu": -0.29}, "in_equilibrium_with": ["solid CuGa₅Te₈ (structure by analogy)", "solid Ga₂Te₅ from the Materials Project"]}, "opposite_growth": {"chemical_potentials_from_elements_at_0_K_eV": {"Cu": 0.0}, "in_equilibrium_with": ["elemental Cu"], "adds_to_formation_energy_eV": 0.29}}, "ground_state": {"method": "r²SCAN+rVV10", "program": "our DFT code", "energy_above_hull_meV_per_atom": 0, "magnetic_order": "none"}, "notes_on_the_results": {"notes": ["Aligned by the mean electrostatic potential, HSE06's valence-band top lies 0.40 eV below r²SCAN+rVV10's, and its conduction-band bottom 0.21 eV above r²SCAN+rVV10's, whose gap is 0.78 eV with the supercell's settings. These values leave out spin–orbit coupling, which narrows the ground state's gap by 0.19 eV. Unless it is said below, a deep level stays put while those edges move, so its depth changes by that edge's shift.", "The level (0/−1) is shallow: no deeper state of its hole was found by a search that began in PBEsol, and a hydrogen-like model with a calculated band mass of 0.34 free-electron masses binds it by roughly 0.026 eV.", "At a charge of −1, its 4 nearest Te (at first 2.55 Å away) move about 0.15 Å inwards.", "With the Fermi level less than 1.07 eV below the conduction-band bottom its energy is below zero, so it would form until it had pushed the Fermi level back.", "The remaining notes are on the crystal's structure and ground state.", "Learned potentials relaxed some other structures of this formula and put them higher, and DFT didn't calculate them, so one may still be lower."]}, "run_times": {"this_property": ["Our DFT code, r²SCAN single point, 2 runs (8 atoms): 7 s (75 k-points) and 12 s (200 k-points) on 4 vCPUs (AMD EPYC).", "Our DFT code, r²SCAN single point with band energies, 3 runs (8 atoms): from 9 s (147 k-points, bands at 3 k-points) to 21 s (147 k-points, bands at 70 k-points) on 4 vCPUs (AMD EPYC), summing to 39 s.", "Our DFT code, HSE06 single point with band energies (8 atoms, 75 k-points, bands at 2 k-points): 49 s on 16 vCPUs (AMD EPYC).", "Our DFT code, r²SCAN DFPT Γ-point phonons, permittivity and Born charges with their ground state (8 atoms, 147 k-points, further k-points of its own for the field's response): 54 s on 16 vCPUs (AMD EPYC).", "pydefect, finite-size charge corrections, 5 runs: 2 to 3 s each on 4 vCPUs (Intel Xeon), summing to 12 s.", "Its runs, timed or not, include those on the perfect crystal, and any on an element, but not those behind its hull of competing phases."]}}